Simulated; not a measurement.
{"formula": "Ti6AuGa5", "space_group": "Immm", "property": "plasma frequency and Fermi velocity", "method": {"name": "r²SCAN", "program": "The DFT code and BoltzTraP2 26.3.1", "known_error": "In our tests on 28 metals, its plasma frequencies missed the measured ones by 13% in the median and were mostly too high, most of all in the magnets Fe and FeSn, at 1.7 and 2.6 times the measured."}, "notes": ["BoltzTraP2 interpolated the bands from 9434 irreducible k-points. The sums over the Fermi surface are at 300 K, without spin–orbit coupling, averaged over magnetic domains. The plasma frequency is Drude's, unscreened. All electrons are taken to have one mean free path λ, which isn't calculated. Correlations that make electrons heavier are left out.", "These are the figures of the magnetic order that is given, and can change much with that order.", "The remaining notes are on the crystal's structure and ground state.", "r²SCAN can give a metal moments that are too large, or that the real one lacks, and can choose the wrong order."], "caution": "The crystal's structure or ground state is in some doubt; see the notes after the results.", "values": {"plasma_frequency_eV": 2.19, "rms_fermi_velocity_1e5_m_per_s": 2.64, "resistivity_times_mean_free_path_1e-16_ohm_m2": 29.8, "lowest_plasma_frequency_eV": 1.98, "highest_plasma_frequency_eV": 2.37, "resistivity_times_mean_free_path_along_best_axis_1e-16_ohm_m2": 26.2, "resistivity_times_mean_free_path_along_worst_axis_1e-16_ohm_m2": 32.6}, "structure": {"cell": {"a": 3.949, "b": 8.028, "c": 11.908}, "sites": [["Ti", "4g", 0, 0.2615, 0], ["Ti", "8l", 0, 0.243, 0.3319], ["Au", "2b", 0, 0.5, 0.5], ["Ga", "2c", 0.5, 0.5, 0], ["Ga", "4i", 0, 0, 0.1609], ["Ga", "4j", 0.5, 0, 0.3287]], "relaxed_in": "r²SCAN", "starting_structure": "a calculated one from the Open Quantum Materials Database"}, "ground_state": {"method": "r²SCAN", "program": "dft", "energy_above_hull_meV_per_atom": 0, "magnetic_order": "antiferromagnetic", "kind_of_order_is_decided_in_this_method": false}, "notes_on_the_results": {"notes": ["The plasma frequency is 2.37 eV along a, 2.20 along c and 1.98 along b, with a root mean square of 2.19. On their own k-mesh, these sums have 0.41 states per eV and atom at the Fermi level.", "The resistivity times λ is 26.2 × 10⁻¹⁶ Ω m² along a, 31.3 along c and 32.6 along b, with a harmonic mean of 29.8.", "The remaining notes are on the crystal's structure and ground state.", "The magnetic order is undecided, since the lowest states are too close to rank with confidence.", "In its magnetic order, a distortion strains the crystal by up to 0.5%, which is averaged out in the structure that is given."]}, "run_times": {"this_property": ["r²SCAN single point with band energies, 35 runs (24 atoms, 320 k-points, spin-polarised): from 1.9 min (bands at 57 k-points) to 4.7 min (bands at 524 k-points) on 16 vCPUs (AMD EPYC), summing to 2.3 h.", "BoltzTraP2, band interpolation and Boltzmann transport, 4 runs (24 atoms, 24 bands): from 4 s (57 irreducible k-points) to 10 s (1,146 irreducible k-points) on 4 vCPUs (AMD EPYC), summing to 24 s.", "BoltzTraP2, band interpolation and Boltzmann transport, 2 runs (24 atoms, 24 bands): 32 s (3,263 irreducible k-points) and 4.7 min (9,434 irreducible k-points) on 32 vCPUs (AMD EPYC).", "Together these used 39 vCPU-hours."]}}